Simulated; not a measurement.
{"formula": "Ag3In", "space_group": "Pmm2", "property": "relaxed structure and formation energy", "method": {"name": "r²SCAN", "program": "dft", "known_error": "On alloys and other crystals with few anions or none in our tests, it missed measured formation enthalpies by 0.05 eV per atom and volumes by 1.5% on average. Its competing phases and elements may have used any of our builds. Put on one zero, their energies agreed within 0.13 meV per atom in nine of ten, but about one magnetic run in fifty ended in another state."}, "notes": ["A learned potential took the relaxation's first steps, and DFT finished it. No distortion of lower symmetry was looked for, except any that an order of spins or orbitals brings, so the crystal may be unstable against one.", "The hull is built from a list of measured and predicted phases of these elements, in the same method. Most of those were relaxed by a learned potential and then loosely by DFT, which in a few left the potential's cell as it was.", "In our tests the cohesive energies of 22 transition metals missed by 0.4 eV per atom on average, and a compound carries its elements' errors in proportion.", "The states at the Fermi level are averaged over about 0.1 eV.", "A label such as Ag1 counts that element's sites, in the structure's order.", "The formation energy is relative to fcc Ag and tetragonal In."], "caution": "Some of these results are doubtful; see the notes after them.", "structure": {"cell": {"a": 3.125, "b": 4.763, "c": 4.959}, "sites": [["Ag", "1a", 0, 0, 0], ["Ag", "1b", 0, 0.5, 0.3584], ["Ag", "1c", 0.5, 0, 0.4952], ["In", "1d", 0.5, 0.5, 0.8595]], "relaxed_in": "r²SCAN", "before_relaxation": {"source": "a calculated one from the Alexandria database", "space_group": "Pmm2", "cell": {"a": 3.027, "b": 4.806, "c": 5.262}, "sites": [["Ag", "1a", 0, 0, 0], ["Ag", "1b", 0, 0.5, 0.3238], ["Ag", "1c", 0.5, 0, 0.4916], ["In", "1d", 0.5, 0.5, 0.822]]}}, "values": {"formation_energy_eV_per_atom": -0.032, "energy_above_hull_meV_per_atom": 23, "cohesive_energy_eV_per_atom": 2.78, "band_gap_eV": 0.0, "states_at_fermi_level_per_eV_per_atom": 0.28, "unenhanced_sommerfeld_coefficient_mJ_per_K2_per_mol_of_atoms": 0.65, "density_g_per_cm3": 9.86, "volume_Å3_per_atom": 18.45, "magnetic_order": "none", "dimensions_of_bonding": 3, "is_polar": true, "nearest_neighbours_Å": {"Ag–Ag": 2.91, "Ag–In": 2.93}, "neighbours": {"Ag1": "8 Ag at 2.91 to 3.12 Å and 4 In at 2.93 Å [anticuboctahedron]", "Ag2": "4 In (2 at 2.93 and 2 at 2.94 Å) and 8 Ag (4 at 2.93, 2 at 2.97 and 2 at 3.12 Å) [anticuboctahedron]", "Ag3": "10 Ag at 2.91 to 3.12 Å and 2 In at 2.99 Å [anticuboctahedron]", "In": "10 Ag (6 at 2.93, 2 at 2.94 and 2 at 2.99 Å) and 2 In at 3.12 Å [anticuboctahedron]"}, "lowest_mixture_of_other_formulas": [{"formula": "Ag10In3", "space_group": "P6_3/m", "share_of_atoms": 0.956, "formation_energy_eV_per_atom": -0.051, "structure_is_by_analogy": true}, {"formula": "AgIn2", "space_group": "Fm-3m", "share_of_atoms": 0.044, "formation_energy_eV_per_atom": -0.066, "structure_is_by_analogy": true}], "energy_above_that_mixture_meV_per_atom": 20}, "measured": ["Measured on InAg3 (Pm-3m): volume 17.79 Å³/atom (diffraction)."], "notes_on_the_results": {"notes": ["The crystal lies 23 meV per atom above another structure of this formula, one built by analogy with a form of Au₃In, in space group Pmmn. That structure has a formation energy of −0.054 eV per atom and 18.3 Å³ per atom, and is listed with 8 atoms in its primitive cell. On its own mesh of k-points, that structure's gap is zero in r²SCAN.", "The AgIn₂ in the mixture lies 19 meV per atom below a measured form, which is in space group I4/mcm (COD 1509415).", "Another structure of this formula, a measured one (COD 1510013) in space group Pm-3m, lies 10 meV per atom below the crystal.", "No lower state came from starting with parallel spins."]}, "run_times": {"relaxation_and_ground_state": ["The learned potential PET-MAD, first guess at the structure, which DFT may not use (4 atoms): 12 s on 4 vCPUs (AMD EPYC).", "r²SCAN single point, 4 runs (4 atoms): from 9 s (400 k-points, light settings) to 19 s (400 k-points, spin-polarised, light settings) on 4 vCPUs (Intel Xeon), summing to 55 s.", "r²SCAN relaxation (4 atoms, 480 k-points, 6 steps): 29 s on 4 vCPUs (Intel Xeon).", "r²SCAN relaxation (4 atoms, 2,904 k-points, 9 steps): 44 s on 16 vCPUs (Intel Xeon).", "r²SCAN single point with band energies (4 atoms, 600 k-points, bands at 470 k-points): 30 s on 4 vCPUs (Intel Xeon).", "Together these used 20 vCPU-minutes."]}}